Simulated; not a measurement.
{"formula": "AgIn5S8", "space_group": "F-43m", "property": "point defect", "of": {"defect": "interstitial In"}, "method": {"name": "HSE06 supercell at one k-point, with the atoms held where r²SCAN left them after a search in PBEsol, and corrected for its size", "program": "VASP 6.6.1, with our DFT code for the band gap and the permittivities, and pydefect 0.10.1 for the correction"}, "notes": ["Only its likeliest places were calculated, so a lower one may have been missed. Only the nearest neighbours are listed, so longer bonds may be left out.", "A shallow level's depth isn't the hybrid's own, since the model takes its mass and permittivity from the study in r²SCAN.", "The remaining notes are on the crystal's structure and ground state.", "r²SCAN puts Cu's and Ag's filled d levels too high, so such a compound's gap is typically 0.6 to 1.1 eV too narrow, and can close."], "caution": "Some of these results are doubtful; see the notes after them.", "structure": {"cell": {"a": 10.882}, "sites": [["Ag", "4a", 0, 0, 0], ["In", "4c", 0.25, 0.25, 0.25], ["In", "16e", 0.6309, 0.6309, 0.6309], ["S", "16e", 0.3839, 0.3839, 0.3839], ["S", "16e", 0.8676, 0.8676, 0.8676]], "relaxed_in": "r²SCAN", "starting_structure": "a calculated one from the Materials Project"}, "values": {"host_band_gap_eV": 0.95, "stable_charges": [3, 2, 1, 0], "further_charges_may_be_stable": true, "transition_levels": [{"charges": "+3/+2", "above_valence_band_eV": 0.85, "below_conduction_band_eV": 0.1, "kind": "shallow donor"}, {"charges": "+2/+1", "above_valence_band_eV": 0.9, "below_conduction_band_eV": 0.05, "kind": "shallow donor"}, {"charges": "+1/0", "above_valence_band_eV": 0.94, "below_conduction_band_eV": 0.01, "kind": "shallow donor"}]}, "ground_state": {"method": "r²SCAN", "program": "our DFT code", "energy_above_hull_meV_per_atom": 0, "magnetic_order": "none"}, "notes_on_the_results": {"notes": ["Charges from +3 to +1 were calculated, in a supercell of 56 atoms whose images lie 10.9 Å apart. There, at one mean-value k-point, away from Γ, VASP relaxed ten defect structures with PBEsol, and then, with r²SCAN, the best at each charge that the defect held. A relaxation stops, often at its first step in the second functional, once it is predicted to gain under 4 meV more in the first or 8 meV in the second, and that gain is counted. One that runs out of steps may have up to 50 meV left. The size correction (after Kumagai and Oba) uses a static permittivity of 12.8, from our DFT code's perturbation theory with r²SCAN. That functional gives this crystal a direct gap of only 0.51 eV, so the permittivity is a rough one, from a coarse k-mesh that avoids the points of high symmetry.", "VASP then ran HSE06 on three of the defect's structures and on the perfect cell, with the atoms held. Those are the states that were stable in r²SCAN or might become so, and the hybrid hasn't tested any other charge. The valence-band top is the perfect cell's highest level, moved by r²SCAN's step from its k-point to the true top, and the gap of 0.9 eV is HSE06's by our DFT code.", "As the Fermi level rises through the gap, the defect's charge goes from +3 to +2, then +1, then 0. (+3/+2) is shallow: no deeper state of its electron was found, and a hydrogen-like model with a calculated band mass of 0.14 free-electron masses binds it by roughly 0.1 eV. (+2/+1) is shallow: no deeper state of its electron was found, and a hydrogen-like model with a calculated band mass of 0.14 free-electron masses binds it by roughly 0.046 eV. (+1/0) is shallow: no supercell had that charge, and a hydrogen-like model with a calculated band mass of 0.14 free-electron masses binds it by roughly 0.011 eV. No negative state was found to be stable in the gap.", "Counting from the valence-band top, the study from r²SCAN's energies, in the same gap, has (+3/+2) shallow, about 0.1 eV from the conduction-band bottom by a hydrogen-like model; (+2/+1) shallow, about 0.046 eV from the conduction-band bottom by a hydrogen-like model; (+1/0) shallow, about 0.011 eV from the conduction-band bottom by a hydrogen-like model.", "At a charge of +3, it has 3 S at 2.42 to 2.50 Å, and one Ag atom has moved 1.9 Å away from it.", "No run was made at a charge of 0, so a deeper state there isn't ruled out. No run was made at a negative charge, since the search stops where PBEsol shows no level of the defect's own for more electrons, so such a state isn't ruled out.", "The remaining notes are on the crystal's structure and ground state.", "Learned potentials relaxed some other structures of this formula and put them higher, and DFT didn't calculate them, so one may still be lower."], "on_the_method": {"known_error": "This sort of defect wasn't checked systematically, but donors' levels deeper than 0.1 eV were 0.3 eV from measured ones on average, and anion vacancies' 0.5 eV."}}, "run_times": {"this_property": ["Our DFT code, r²SCAN single point (14 atoms, 3×3×3 k-mesh): 5 s on 4 vCPUs (AMD EPYC 9R45).", "Our DFT code, HSE06 single point with band energies (14 atoms, 4×4×4 k-mesh, bands at 1 k-point): 77 s on 16 vCPUs (Intel Xeon).", "Our DFT code, HSE06 single point (14 atoms, 4×4×4 k-mesh): 43 s on 16 vCPUs (Intel Xeon).", "Our DFT code, r²SCAN single point with band energies (14 atoms, 4×4×4 k-mesh, bands at 4 k-points): 20 s on 4 vCPUs (Intel Xeon).", "Our DFT code, r²SCAN DFPT permittivity and Born charges with their ground state (14 atoms, 3×3×3 k-mesh): 5.4 min on 4 vCPUs (Intel Xeon).", "Our DFT code, r²SCAN DFPT Γ-point phonons with their ground state (14 atoms, 3×3×3 k-mesh): 10 min on 16 vCPUs (Intel Xeon).", "pydefect, finite-size charge corrections, 16 runs: 2 to 3 s each on 4 vCPUs (Intel Xeon), summing to 33 s.", "Its runs, timed or not, include those on the perfect crystal, and the semilocal search for the defect's structures."]}}